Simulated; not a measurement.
{"formula": "YbYGe2O7", "space_group": "C2", "property": "refractive index and optical absorption", "method": {"name": "r²SCAN by independent particles, moved to HSE06's gap, without excitons, local fields, phonons or spin–orbit coupling", "program": "dft", "known_error": "We have no test on compounds of ytterbium, and in our tests on 54 other crystals with direct gaps over 1.2 eV, it missed the refractive index measured below the gap by 3% on average."}, "notes": ["Spin–orbit coupling, which is left out, splits a partly filled f shell, and may change the gap and this spectrum markedly.", "The onsets share the error of HSE06's gap. We have no test on such magnets, and in our tests on 44 magnetic insulators of 3d metals HSE06 missed the measured gap by 0.7 eV on average.", "Coordinates of k are in the reciprocal axes of the conventional cell.", "The remaining notes are on the crystal's structure and ground state.", "r²SCAN binds trivalent Yb too weakly, by about 0.6 eV for each Yb atom beyond its usual error, and divalent YbCl₂ by 0.4, in our tests against measurement. It also puts Yb's filled 4f levels too high, which narrows the gap of a compound of divalent Yb or closes it.", "Beside the open 4f shell of trivalent Ce, Eu or Yb, the gap in r²SCAN usually opens at the 4f levels, and was 4 to 8 times too narrow in our tests on five oxides.", "With spin–orbit coupling a gap in r²SCAN is usually too narrow, so it needn't be nearer the real one than the gap without.", "r²SCAN can choose the wrong magnetic order, or give one to a crystal that really has none."], "caution": "Some of these results are doubtful; see the notes after them.", "structure": {"cell": {"a": 6.953, "b": 9.098, "c": 4.928, "beta": 102.14}, "sites": [["Yb", "2a", 0, 0, 0], ["Y", "2a", 0, 0.613, 0], ["Ge", "4c", 0.2269, 0.3131, 0.4095], ["O", "2b", 0, 0.3474, 0.5], ["O", "4c", 0.1031, 0.8072, 0.2749], ["O", "4c", 0.2287, 0.1534, 0.2133], ["O", "4c", 0.2483, 0.4698, 0.2108]], "relaxed_in": "r²SCAN", "starting_structure": "a calculated one from the Alexandria database"}, "values": {"refractive_index_at_long_wavelengths": 1.67, "electronic_permittivity": 2.78, "refractive_index_at_589_nm": 1.68, "refractive_index_at_589_nm_by_polarisation": {"at 4° from c": 1.66, "along b": 1.69, "nearly perpendicular to the bc plane": 1.69}, "birefringence_at_long_wavelengths": 0.028, "birefringence_at_589_nm": 0.028, "abbe_number": 84, "onset_of_direct_absorption_at_1_per_μm_eV": 5.21, "onset_above_band_gap_eV": 0.1, "onset_of_direct_absorption_at_10_per_μm_eV": 9.53, "direct_absorption_at_589_nm_per_μm": 0, "efficiency_of_an_ideal_solar_cell_0.5_μm_thick_by_direct_absorption_percent": 0.0}, "ground_state": {"method": "r²SCAN", "program": "dft", "energy_above_hull_meV_per_atom": 36, "magnetic_order": "ferromagnetic", "kind_of_order_is_decided_in_this_method": false}, "notes_on_the_results": {"notes": ["The shift to HSE06's gap, of 4.12 eV, is probably set by d or f levels. It would then be false for the other transitions, and this spectrum far from the real one.", "Every transition is moved up by 4.12 eV, which makes the least direct gap 5.21 eV, as in HSE06. The band gap in HSE06 is 5.11 eV, and without a phonon or the flip of a spin nothing is absorbed between the two.", "The transition across r²SCAN's least direct gap, at a point near k = (0.03, 0.06, −0.36), is forbidden or nearly so: its Kane energy 2|p|²/m is under 0.01 eV. No transition at that point up to 3.0 eV higher has a mean Kane energy of 1 eV.", "Up to 12 eV, the mean ε₂, smoothed by 0.1 eV, has a peak of 0.26 at 6.5 eV.", "The shift exceeds the gap that it corrects, so the strength of the absorption near the edge is uncertain. Where that absorption is strong, the index is uncertain too, even at long wavelengths. In a magnet one shift for all transitions is crude, and those within an ion's own shell, which colour many such crystals, are missing. r²SCAN misplaces the f levels of Yb, so the transitions from or to them are unreliable.", "The remaining notes are on the crystal's structure and ground state.", "The magnetic order is undecided, since the lowest states are too close to rank with confidence."]}, "run_times": {"this_property": ["HSE06 single point with band energies (11 atoms, 54 k-points, bands at 6 k-points, spin-polarised): 3.0 min on 16 vCPUs (AMD EPYC).", "r²SCAN single point with independent-particle optics, 2 runs (11 atoms, 288 k-points, spin-polarised): 2.3 min (1 k-point for the optics, 25 empty bands) and 9.4 min (44 empty bands, k·p interpolation between the k-points) on 16 vCPUs (Intel Xeon).", "Together these used 3.9 vCPU-hours."]}}